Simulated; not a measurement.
{"formula": "PuSb4O12", "space_group": "Im-3", "property": "relaxed structure and formation energy", "method": {"name": "r²SCAN+U (U = 1 eV on Pu)", "program": "dft", "known_error": "On 18 oxides and halides of Np and Pu in our tests, each left out of the fit of its elements' energies, it missed measured formation enthalpies by 0.04 eV per atom on average, but, partly against estimated enthalpies, it put some halides 0.05 to 0.27 too low."}, "notes": ["A learned potential took the relaxation's first steps, and DFT finished it. No distortion of lower symmetry was looked for, except any that an order of spins or orbitals brings, so the crystal may be unstable against one.", "The values with spin–orbit coupling rest on a further run, with no atom moved and the spins started along c. All the others leave it out.", "The hull is built from a list of measured and predicted phases of these elements, in the same method. Most of those were relaxed by a learned potential and then loosely by DFT, which in a few left the potential's cell as it was.", "The energies of the metals with a U, and of O₂, F₂ and Cl₂, each have a shift that is fitted to measured formation enthalpies.", "The density takes Pu's mass number as 244.", "The formation energy is relative to Pu's fitted energy, rhombohedral Sb and O₂'s fitted energy.", "Our list of phases has no other structure of this formula, so none was compared.", "The moments on plutonium are the spins alone, without the orbital moment, which opposes the spin and is usually as large or larger. The real moments on plutonium, and their order, may be quite different, or they may vanish.", "Plutonium has no stable isotope, so this crystal is radioactive.", "The formation energy isn't corrected for spin–orbit coupling.", "In our tests on NpO₂ and PuO₂, the gap in r²SCAN+U was 0.9 to 1.4 eV too narrow (against the measured gaps in McCleskey et al., J. Appl. Phys. 113, 013515, 2013).", "r²SCAN+U can choose the wrong magnetic order, or give one to a crystal that really has none."], "caution": "Some of these results are doubtful; see the notes after them.", "structure": {"cell": {"a": 7.607}, "sites": [["Pu", "2a", 0, 0, 0], ["Sb", "8c", 0.25, 0.25, 0.25], ["O", "24g", 0, 0.1866, 0.2734]], "relaxed_in": "r²SCAN+U (U = 1 eV on Pu)", "before_relaxation": {"source": "a calculated one from the Alexandria database", "space_group": "Im-3", "cell": {"a": 7.708}, "sites": [["Pu", "2a", 0, 0, 0], ["Sb", "8c", 0.25, 0.25, 0.25], ["O", "24g", 0, 0.1844, 0.2727]]}}, "values": {"formation_energy_eV_per_atom": -1.888, "energy_above_hull_meV_per_atom": 2, "band_gap_eV": 2.49, "gap_is_direct": false, "least_direct_gap_eV": 2.78, "density_g_per_cm3": 6.96, "volume_Å3_per_atom": 12.95, "magnetic_order": "ferromagnetic", "kind_of_order_is_decided_in_this_method": false, "net_moment_μB_per_formula_unit": 4.0, "band_gap_with_spin_orbit_eV": 2.47, "dimensions_of_bonding": 3, "is_polar": false, "nearest_neighbours_Å": {"Sb–O": 1.97, "Pu–O": 2.52}, "neighbours": {"Pu": "12 O at 2.52 Å [PuO₁₂ icosahedron]", "Sb": "6 O at 1.97 Å [SbO₆ octahedron, angles 83 to 97°]", "O": "2 Sb at 1.97 Å (150° apart) and 1 Pu at 2.52 Å"}, "shortest_distances_of_other_pairs_Å": {"Pu–Sb": 3.29, "Sb–Sb": 3.8}, "lowest_mixture_of_other_formulas": [{"formula": "Sb2O5", "space_group": "C2/c", "share_of_atoms": 0.824, "formation_energy_eV_per_atom": -1.521}, {"formula": "PuO2", "space_group": "Fm-3m", "share_of_atoms": 0.176, "formation_energy_eV_per_atom": -3.613, "structure_is_from": "the Materials Project"}], "energy_above_that_mixture_meV_per_atom": 2}, "notes_on_the_results": {"notes": ["The lowest orders that were compared lie within 1 meV per magnetic atom of each other, so in this method the crystal would order only below about 10 K, if at all, unless other pairs of spins couple more strongly.", "Through its 12 O, Pu shares faces with 8 Sb. Through its 6 O, Sb shares faces with 2 Pu, and corners with 6 Sb (Sb–O–Sb 150°).", "The magnetic order is undecided, since the lowest states are too close to rank with confidence.", "Occupations of the f shells' natural orbitals, out of 1 for each spin, with U = 1 eV on Pu: Pu, majority 0.99 × 4, 0.15 × 3 and minority 0.11 × 3, 0.02 × 3, 0.01. These 5f orbitals are found without spin–orbit coupling, which would mix them, so the real states are combinations of them.", "The electrons with a U may settle in several states, and this is the lowest that a search found in this cell.", "The band gap is indirect, from H to Γ. Both edges of the gap belong to the minority spin. The least direct gap within one spin lies at H."]}, "run_times": {"relaxation_and_ground_state": ["The learned potential PET-OMat, first guess at the structure, which DFT may not use (17 atoms): 12 s on 4 vCPUs (AMD EPYC).", "r²SCAN+U single point, 7 runs (spin-polarised): from 12 s (17 atoms, 3×3×3 k-mesh, light settings) to 49 s (17 atoms, 6×6×6 k-mesh) on 4 vCPUs (Intel Xeon), summing to 3.3 min.", "r²SCAN+U single point, 2 runs (34 atoms, spin-polarised): 18 s (16 k-points, light settings) and 75 s (108 k-points) on 16 vCPUs (Intel Xeon).", "r²SCAN+U search for the lowest filling of the orbitals, 2 runs (17 atoms, 3×3×3 k-mesh, spin-polarised, light settings): 11 to 16 s each on 4 vCPUs (Intel Xeon).", "r²SCAN+U relaxation (17 atoms, 4×4×4 k-mesh, spin-polarised, 5 steps): 34 s on 16 vCPUs (Intel Xeon).", "r²SCAN+U single point with band energies (17 atoms, 6×6×6 k-mesh, bands at 23 k-points, spin-polarised): 16 s on 16 vCPUs (Intel Xeon).", "r²SCAN+U single point with band energies, 2 runs (17 atoms, spin-polarised): 27 s (3×3×3 k-mesh, bands at 9 k-points) and 61 s (6×6×6 k-mesh, bands at 4 k-points) on 4 vCPUs (Intel Xeon).", "r²SCAN+U+SOC single point with band energies (17 atoms, 3×3×3 k-mesh, bands at 9 k-points): 74 s on 16 vCPUs (Intel Xeon).", "Together these used 80 vCPU-minutes."]}}